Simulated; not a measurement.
{"formula": "Sb2Te2S", "space_group": "R-3m", "property": "point defect", "of": {"defect": "F on Te's site"}, "method": {"name": "HSE06 supercell at one k-point, with the atoms held where r²SCAN+rVV10 left them after a search in PBEsol, and corrected for its size", "program": "VASP 6.6.1, with our DFT code for the band gap and the permittivities, and pydefect 0.10.1 for the correction", "known_error": "Twenty donors' levels were 0.13 eV from measured ones on average, but the eight deeper than 0.1 eV were 0.3 off and the worst 1.2."}, "notes": ["Charges from +1 to −1 were calculated, in a supercell of 50 atoms whose images lie 11.0 Å apart. There, at one mean-value k-point, away from Γ, VASP relaxed nine defect structures with PBEsol, and then, with r²SCAN+rVV10, the best at each charge that the defect held. A relaxation stops, often at its first step in the second functional, once it is predicted to gain under 4 meV more in the first or 8 meV in the second, and that gain is counted. One that runs out of steps may have up to 50 meV left. The size correction (after Kumagai and Oba) uses a static permittivity of 17 to 156 by axis, from our DFT code's perturbation theory with r²SCAN. That functional gives this crystal a direct gap of only 0.30 eV, so the permittivity is a rough one, from a coarse k-mesh that avoids the points of high symmetry.", "Only the nearest neighbours are listed, so longer bonds may be left out.", "A shallow level's depth isn't the hybrid's own, since the model takes its mass and permittivity from the study in r²SCAN.", "The remaining notes are on the crystal's structure and ground state.", "Without spin–orbit coupling, a narrow gap in r²SCAN+rVV10 of a compound of Sb, Te, Hg or Tl can be too wide as well as too narrow.", "With spin–orbit coupling a gap in r²SCAN+rVV10 is usually too narrow, so it needn't be nearer the real one than the gap without."], "structure": {"cell": {"a": 4.156, "c": 30.055}, "sites": [["Sb", "6c", 0, 0, 0.3887], ["Te", "6c", 0, 0, 0.2199], ["S", "3a", 0, 0, 0]], "relaxed_in": "r²SCAN+rVV10", "starting_structure": "a calculated one from the Alexandria database"}, "values": {"host_band_gap_eV": 0.46, "stable_charges": [1, 0], "transition_levels": [{"charges": "+1/0", "above_valence_band_eV": 0.46, "below_conduction_band_eV": 0.0, "kind": "shallow donor"}]}, "ground_state": {"method": "r²SCAN+rVV10", "program": "our DFT code", "energy_above_hull_meV_per_atom": 2, "magnetic_order": "none"}, "notes_on_the_results": {"notes": ["VASP then ran HSE06 on three of the defect's structures and on the perfect cell, with the atoms held. Those are the states that were stable in r²SCAN or might become so, and the hybrid hasn't tested any other charge. The valence-band top is the perfect cell's highest level, moved by r²SCAN's step from its k-point to the true top, and the gap of 0.5 eV is HSE06's by our DFT code. Spin–orbit coupling is left out, and may narrow that gap by up to a few tenths of an eV.", "As the Fermi level rises through the gap, the defect's charge goes from +1 to 0. (+1/0) is shallow: no deeper state of its electron was found, and a hydrogen-like model with a calculated band mass of 0.14 free-electron masses binds it by under 0.01 eV. No negative state was found to be stable in the gap (though the crossing (+1/−1) lies only 0.19 eV inside the conduction band).", "Counting from the valence-band top, the study from r²SCAN+rVV10's energies, in the same gap, has (+1/0) shallow, under 0.01 eV from the conduction-band bottom by a hydrogen-like model.", "At a charge of +1, it has 3 Sb at 2.06 to 2.95 Å, where Te had 3 Sb at 2.97 Å, and lies 1.0 Å off the site."]}, "run_times": {"this_property": ["Our DFT code, r²SCAN single point, 2 runs (5 atoms): 6 s (100 k-points) and 8 s (338 k-points) on 4 vCPUs (AMD EPYC).", "Our DFT code, r²SCAN single point with band energies, 4 runs (5 atoms): from 4 s (121 k-points, bands at 4 k-points) to 7 s (169 k-points, bands at 88 k-points) on 4 vCPUs (AMD EPYC), summing to 23 s.", "Our DFT code, HSE06 single point with band energies (5 atoms, 100 k-points, bands at 4 k-points): 38 s on 16 vCPUs (AMD EPYC).", "Our DFT code, r²SCAN DFPT permittivity and Born charges with their ground state (5 atoms, 64 k-points): 3.6 min on 4 vCPUs (AMD EPYC).", "Our DFT code, r²SCAN DFPT Γ-point phonons with their ground state (5 atoms, 64 k-points): 7.0 min on 4 vCPUs (AMD EPYC).", "pydefect, finite-size charge corrections, 10 runs: 3 to 4 s each on 4 vCPUs (AMD EPYC), summing to 31 s.", "Its runs, timed or not, include those on the perfect crystal, and the semilocal search for the defect's structures."]}}